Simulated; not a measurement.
{"formula": "KMgVBr6", "space_group": "C2/c", "property": "electric field gradients and quadrupole couplings", "method": {"name": "r²SCAN+U+rVV10 (U = 1 eV on V)", "program": "dft", "known_error": "In our tests on 74 crystals, none a known magnet or with a U, 83 quadrupole couplings lay typically 10% from the measured ones, but small ones can be far off, and in four salts with nearly degenerate d orbitals Fe's Mössbauer splittings were mostly 1.6 to 3 times too large."}, "notes": ["The gradients are for atoms at rest. Vzz is the tensor's principal value of largest size. A coupling is the size of eQVzz/h, for the isotope's tabulated quadrupole moment Q (Stone, IAEA, INDC(NDS)-0833, 2021). A site's number counts its element's sites in the structure's order.", "The gradients are those of the magnetic state, whose order, uneven filling of the orbitals or slight distortion can give a site a gradient or an asymmetry that the structure's symmetry forbids. Where it makes a site's atoms differ, the largest is given. An NQR line leaves out the hyperfine field of that order, which would split it.", "The remaining notes are on the crystal's structure and ground state.", "In our tests on five chlorides and bromides, the gap in r²SCAN with a U was up to 1.5 eV too narrow.", "r²SCAN+U+rVV10 can choose the wrong magnetic order, or give one to a crystal that really has none.", "With a U, an order of the d orbitals can distort a crystal far more than it really does."], "caution": "Some of these results are doubtful; see the notes after them.", "values": {"sites": {"K": {"Vzz_1e21_V_per_m2": -0.81, "asymmetry": 0.19, "isotope": "39K", "quadrupole_coupling_size_MHz": 1.19, "highest_NQR_line_MHz": 0.596}, "Mg": {"Vzz_1e21_V_per_m2": 0.145, "asymmetry": 0.58, "isotope": "25Mg", "quadrupole_coupling_size_MHz": 0.696, "highest_NQR_line_MHz": 0.197}, "V": {"Vzz_1e21_V_per_m2": 6.72, "asymmetry": 0.67, "isotope": "51V", "quadrupole_coupling_size_MHz": 8.44, "highest_NQR_line_MHz": 1.72}, "Br1": {"Vzz_1e21_V_per_m2": 17.9, "asymmetry": 0.91, "Vzz_axis": "towards a neighbouring V", "isotope": "79Br", "quadrupole_coupling_size_MHz": 133, "highest_NQR_line_MHz": 75.3}, "Br2": {"Vzz_1e21_V_per_m2": 16.5, "asymmetry": 0.79, "Vzz_axis": "towards a neighbouring V", "isotope": "79Br", "quadrupole_coupling_size_MHz": 123, "highest_NQR_line_MHz": 67.6}, "Br3": {"Vzz_1e21_V_per_m2": 16.8, "asymmetry": 0.91, "Vzz_axis": "towards a neighbouring V", "isotope": "79Br", "quadrupole_coupling_size_MHz": 126, "highest_NQR_line_MHz": 70.8}}}, "structure": {"cell": {"a": 6.745, "b": 11.691, "c": 14.035, "beta": 90.44}, "sites": [["K", "4a", 0, 0, 0], ["Mg", "4e", 0, 0.3335, 0.25], ["V", "4e", 0, 0.6679, 0.25], ["Br", "8f", 0.1254, 0.4944, 0.8575], ["Br", "8f", 0.1766, 0.1882, 0.8564], ["Br", "8f", 0.1924, 0.1812, 0.3558]], "relaxed_in": "r²SCAN+U+rVV10 (U = 1 eV on V)", "starting_structure": "a calculated one from the Alexandria database"}, "ground_state": {"method": "r²SCAN+U+rVV10", "program": "dft", "energy_above_hull_meV_per_atom": 27, "magnetic_order": "ferromagnetic", "kind_of_order_is_decided_in_this_method": false}, "notes_on_the_results": {"notes": ["By Löwdin's projections, Br1's p orbital along the axis of Vzz holds 1.74 electrons, and the two across it 1.92 each on average; Br2's p orbital along the axis of Vzz holds 1.74 electrons, and the two across it 1.91 each on average; Br3's p orbital along the axis of Vzz holds 1.75 electrons, and the two across it 1.92 each on average. These counts move charge from anions to cations, so they compare only between sites with like neighbours, and to about 0.03 electron. In our tests an imbalance of under 0.2 electron followed the gradient poorly.", "Where the asymmetry is near 1, Vzz's sign and axis say little.", "The remaining notes are on the crystal's structure and ground state.", "The crystal's relaxation began in space group P-31c with 18 atoms in the primitive cell, and didn't keep that symmetry.", "The magnetic order is undecided, since the lowest states are too close to rank with confidence.", "The electrons with a U may settle in several states, and this is the lowest that a search found in this cell."]}, "run_times": {"this_property": ["r²SCAN+U+rVV10 single point with electric field gradients (18 atoms, 75 k-points, spin-polarised): 72 s on 16 vCPUs (Intel Xeon).", "r²SCAN+U+rVV10 single point (18 atoms, 75 k-points, spin-polarised): 29 s on 16 vCPUs (AMD EPYC).", "Together these used 27 vCPU-minutes."]}}